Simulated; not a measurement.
{"formula": "KHgIBr2", "space_group": "P2_1/m", "property": "electric field gradients and quadrupole couplings", "method": {"name": "r²SCAN+rVV10", "program": "dft", "known_error": "These runs use's own PAW data, which differ from the ground state's."}, "notes": ["The gradients are for atoms at rest. Vzz is the tensor's principal value of largest size. A coupling is the size of eQVzz/h, for the isotope's tabulated quadrupole moment Q (Stone, IAEA, INDC(NDS)-0833, 2021). A site's number counts its element's sites in the structure's order.", "Spin–orbit coupling is left out, which can move the gradients at and beside Hg and I. In our tests it moved some heavy elements' by next to nothing, and Bi's in Bi₂Se₃ by over half.", "We haven't compared a gradient at Hg with measurement, so the known error doesn't cover it.", "The remaining notes are on the crystal's structure and ground state.", "The gap of a halide in r²SCAN+rVV10 is typically 25 to 35% too narrow, by our tests."], "caution": "Some of these results are doubtful; see the notes after them.", "values": {"sites": {"K": {"Vzz_1e21_V_per_m2": 0.46, "asymmetry": 0.85, "isotope": "39K", "quadrupole_coupling_size_MHz": 0.663, "highest_NQR_line_MHz": 0.37}, "Hg": {"Vzz_1e21_V_per_m2": -26.3, "asymmetry": 0.88, "Vzz_axis": "at 24° to its shortest bond (to Br)", "isotope": "201Hg", "quadrupole_coupling_size_MHz": 247, "highest_NQR_line_MHz": 138}, "I": {"Vzz_1e21_V_per_m2": 60.9, "asymmetry": 0.11, "isotope": "127I", "quadrupole_coupling_size_MHz": 1014, "highest_NQR_line_MHz": 303}, "Br1": {"Vzz_1e21_V_per_m2": 35.2, "asymmetry": 0.11, "isotope": "79Br", "quadrupole_coupling_size_MHz": 263, "highest_NQR_line_MHz": 132}, "Br2": {"Vzz_1e21_V_per_m2": -18.0, "asymmetry": 0.68, "isotope": "79Br", "quadrupole_coupling_size_MHz": 134, "highest_NQR_line_MHz": 72.0}}}, "structure": {"cell": {"a": 8.137, "b": 6.087, "c": 7.304, "beta": 80.23}, "sites": [["K", "2e", 0.3827, 0.25, 0.2098], ["Hg", "2e", 0.0427, 0.25, 0.6976], ["I", "2e", 0.3733, 0.25, 0.703], ["Br", "2e", 0.7553, 0.25, 0.9102], ["Br", "2e", 0.9753, 0.25, 0.3423]], "relaxed_in": "r²SCAN+rVV10", "starting_structure": "a calculated one from the Alexandria database"}, "ground_state": {"method": "r²SCAN+rVV10", "program": "dft", "energy_above_hull_meV_per_atom": 40, "magnetic_order": "none"}, "notes_on_the_results": {"notes": ["Where the asymmetry is near 1, Vzz's sign and axis say little.", "The remaining notes are on the crystal's structure and ground state.", "The crystal's relaxation moved far from the starting structure."]}, "run_times": {"this_property": ["r²SCAN+rVV10 single point with electric field gradients (10 atoms, 120 k-points): 32 s on 4 vCPUs (Intel Xeon)."]}}